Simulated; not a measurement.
{"formula": "RbNpN2", "space_group": "C2/m", "property": "effective masses", "method": {"name": "r²SCAN without spin–orbit coupling or phonons, as the bare bands' conductivity masses, averaged over each edge's carriers at 300 K", "program": "The DFT code and BoltzTraP2 26.3.1"}, "notes": ["A carrier's mass is the harmonic mean over directions.", "The distance to the next band is the least at one k-point, among the states within 0.1 eV of the edge.", "A density-of-states mass is that of one band with both spins which would hold as many carriers.", "The moments are held in their order, which a real crystal may have lost at 300 K. Another order, even of nearly the same energy, can halve or double a heavy mass.", "Values are capped at 50 mₑ. A heavier mass is only rough, and the interpolation's noise can make it far too light.", "In reality an actinide's 5f bands are much changed by spin–orbit coupling and by correlation, which are left out, so the figures for any edge that is made of them are only a rough guide.", "Coordinates of k are in the reciprocal axes of the conventional cell.", "The remaining notes are on the crystal's structure and ground state.", "A partly filled 5f shell has several states in r²SCAN, and a calculation can end in one that is up to 0.1 eV per atom above the lowest, with another gap and another ranking of the magnetic orders. An order of the 5f electrons can distort a crystal far more here than it really does: in our tests it strained a cubic one by 3.5%.", "The ground state's moments on neptunium are the spins alone, without the orbital moments that spin–orbit coupling brings. The real moments on neptunium, and their order, may be quite different, or they may vanish.", "r²SCAN puts the filled 5f levels of neptunium too high and the empty ones too low, so the real gap may be much wider than r²SCAN's.", "With spin–orbit coupling a gap in r²SCAN is usually too narrow, so it needn't be nearer the real one than the gap without.", "r²SCAN can choose the wrong magnetic order, or give one to a crystal that really has none."], "caution": "Some of these results are doubtful; see the notes after them.", "structure": {"cell": {"a": 5.905, "b": 3.784, "c": 6.833, "beta": 102.7}, "sites": [["Rb", "2a", 0, 0, 0], ["Np", "2d", 0, 0.5, 0.5], ["N", "4i", 0.2599, 0, 0.6607]], "relaxed_in": "r²SCAN", "starting_structure": "a calculated one from the Alexandria database"}, "values": {"electron_mass_mₑ": 1.7, "electron_masses_by_direction_mₑ": {"at 5° from [101]": 1.1, "at 3° from [10−1]": 2.2, "along b": 2.7}, "electron_density_of_states_mass_mₑ": 1.2, "effective_density_of_conduction_states_at_300_K_per_cm3": 3.2e+19, "conduction_bottom_at": "zone-boundary point k = (1, 0, 0)", "distance_to_the_next_conduction_band_of_its_spin_eV": 0.26, "distance_to_the_conduction_bottom_of_the_other_spin_eV": 0.26, "hole_mass_mₑ": 4.0, "hole_masses_by_direction_mₑ": {"along a": 2.1, "along b": 3.5, "normal to the ab plane": "over 50"}, "hole_density_of_states_mass_mₑ": 3.7, "effective_density_of_valence_states_at_300_K_per_cm3": 1.8e+20, "valence_top_at": "zone-boundary point k = (1, 0, 0)", "distance_to_the_next_valence_band_of_its_spin_eV": 0.35, "distance_to_the_valence_top_of_the_other_spin_eV": 0.53}, "ground_state": {"method": "r²SCAN", "program": "dft", "energy_above_hull_meV_per_atom": 0, "magnetic_order": "ferromagnetic", "kind_of_order_is_decided_in_this_method": false}, "notes_on_the_results": {"notes": ["Holes, whose edge lies at the zone-boundary point k = (1, 0, 0): 2.13 mₑ along a, 3.55 along b and 190 normal to the ab plane, with a harmonic mean of 3.97. Their density-of-states mass, that of one band with both spins which would hold as many carriers as all their valleys do, is 3.65 mₑ. At the edge's own wavevector, the next band of its spin lies 0.55 eV lower. Among the states within 0.1 eV of the edge, that vertical distance falls to about 0.35 eV. The other spin's edge lies about 0.53 eV lower.", "The gap of these bands, 0.81 eV, is well under HSE06's, 2.11, so their edges may be other states than the real ones, or have other shapes.", "The remaining notes are on the crystal's structure and ground state.", "The crystal's relaxation began in space group R-3m with 4 atoms in the primitive cell, and didn't keep that symmetry.", "The magnetic order is undecided, since the lowest states are too close to rank with confidence.", "The gap depends on the order: in r²SCAN and on the same k-points, another state, with opposed spins and no net moment, has a gap that is 0.43 eV wider."], "on_the_method": {"known_error": "We have no test on magnets or on bands as narrow as its holes', whose masses depend strongly on the functional, and whose real carriers often hop as small polarons."}}, "run_times": {"this_property": ["r²SCAN single point with band energies, 5 runs (4 atoms, 605 k-points, spin-polarised): from 12 s to 36 s (both of those: bands at 320 k-points) on 16 vCPUs, summing to 2.1 min.", "BoltzTraP2, band interpolation and Boltzmann transport (4 atoms, 6 bands, 647 irreducible k-points): 22 s on 4 vCPUs (AMD EPYC).", "Together these used 35 vCPU-minutes."]}}